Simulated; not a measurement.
{"formula": "Te17Se12", "space_group": "P1", "property": "orbital make-up of the electronic states", "method": {"name": "r²SCAN+rVV10, with Löwdin's projections of the states", "program": "our DFT code", "known_error": "In our tests on 61 crystals, our DFT code and VASP agreed within 0.05 eV on a centre and 1 point on a share nine times in ten, but another choice of orbitals often changes a share by 10 to 60% of itself, and typically moves a centre by 0.1 eV, or by 0.3 for an early metal's d and 0.7 for a metal's p."}, "notes": ["Our DFT code projects the states on free atoms' orbitals, made orthogonal by Löwdin's method, and our own script averages over energy, so counts and shares are approximate.", "A shell's centre is the mean energy of the middle 80% of its filled states, over all its element's atoms, and its marks are the means around their 10% and 90% points. Its count includes its share of the bonds, so a formally empty shell has one too.", "Energies are from the valence-band top, and states are counted down to −17 eV. A shell may have gaps between its marks, so its centre is a mean and needn't be a level. Weight in a distant band can pull a mark far out, and the centre too.", "The shares of the highest filled and the lowest empty state are means over any states that are degenerate with them. Those within 0.3 eV can differ, since a flatter band nearby can outweigh that state.", "The rest of the states lies in shells that aren't named, such as most elements' outer s, or in no orbital, as between the atoms.", "These states are calculated without spin–orbit coupling, which would split Se 4p and Te 5p.", "The remaining notes are on the crystal's structure and ground state.", "Without spin–orbit coupling, a narrow gap in r²SCAN+rVV10 of a compound of Sb, Te, Hg or Tl can be too wide as well as too narrow."], "caution": "The crystal's structure or ground state is in some doubt; see the notes after the results.", "values": {"filled_shells": {"Te 5s": {"electrons_per_atom": 1.9, "centre_eV": -11.18, "lower_mark_eV": -14.1, "upper_mark_eV": -6.4}, "Te 5p": {"electrons_per_atom": 3.9, "centre_eV": -2.98, "lower_mark_eV": -7.0, "upper_mark_eV": -0.7}, "Se 4p": {"electrons_per_atom": 4.3, "centre_eV": -3.02, "lower_mark_eV": -6.5, "upper_mark_eV": -0.8}}, "shares_within_0.3_eV_of_the_valence_band_top_percent": {"Te 5p": 67, "Se 4p": 28, "Te 5s": 2, "the rest": 3}, "shares_within_0.3_eV_of_the_conduction_band_bottom_percent": {"Te 5p": 61, "Se 4p": 29, "Te 5s": 3, "the rest": 7}, "shares_of_the_highest_filled_state_percent": {"Te 5p": 71, "Se 4p": 25, "Te 5s": 1, "the rest": 3}, "shares_of_the_lowest_empty_state_percent": {"Te 5p": 60, "Se 4p": 29, "Te 5s": 4, "the rest": 7}}, "structure": {"cell": {"a": 10.104, "b": 11.269, "c": 11.452, "alpha": 120.46, "beta": 97.65, "gamma": 107.41}, "sites": [["Te", "1a", 0, 0, 0], ["Te", "1a", -0.0047, 0.153, 0.4263], ["Te", "1a", 0.1257, 0.4311, 0.9734], ["Te", "1a", 0.1343, 0.7066, 0.5882], ["Te", "1a", 0.1198, 0.6983, 0.3438], ["Te", "1a", 0.2851, 1.0415, 0.3173], ["Te", "1a", 0.4146, 0.7624, 0.7158], ["Te", "1a", 0.3846, 0.4607, 0.3179], ["Te", "1a", 0.3763, 0.7765, 0.0582], ["Te", "1a", 0.4329, 0.4399, 0.0771], ["Te", "1a", 0.5309, 0.11, 0.9454], ["Te", "1a", 0.5588, 0.6309, 0.9238], ["Te", "1a", 0.5396, 1.0219, 0.6021], ["Te", "1a", 0.6796, 0.5469, 0.4618], ["Te", "1a", 0.6354, 0.2024, 0.509], ["Te", "1a", 0.7936, 0.4969, 0.7742], ["Te", "1a", 0.8077, 1.0284, 0.7023], ["Se", "1a", 0.0603, 0.3884, 0.162], ["Se", "1a", 0.0472, 0.8376, 0.0765], ["Se", "1a", 0.1651, 0.3909, 0.6632], ["Se", "1a", 0.1956, 1.0134, 0.5025], ["Se", "1a", 0.3015, 0.1434, 0.8802], ["Se", "1a", 0.3989, 0.4751, 0.6296], ["Se", "1a", 0.4883, 1.0718, 0.1423], ["Se", "1a", 0.5879, 0.7943, 0.2229], ["Se", "1a", 0.8163, 0.7974, 0.4898], ["Se", "1a", 0.7865, 1.033, 0.0893], ["Se", "1a", 0.8504, 0.424, 0.9423], ["Se", "1a", 0.897, 0.2784, 0.315]], "relaxed_in": "r²SCAN+rVV10", "starting_structure": "a calculated one from the Alexandria database"}, "ground_state": {"method": "r²SCAN+rVV10", "program": "our DFT code", "energy_above_hull_meV_per_atom": 124, "magnetic_order": "none"}, "notes_on_the_results": {"notes": ["The remaining notes are on the crystal's structure and ground state.", "The crystal's relaxation moved far from the starting structure."]}, "run_times": {"this_property": ["Our DFT code, r²SCAN+rVV10 single point with density of states (29 atoms, 48 k-points, 6×6×6 k-mesh for the density of states): 15 min on 16 vCPUs (AMD EPYC)."]}}